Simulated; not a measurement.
{"formula": "SrGa2Ge2", "space_group": "Pnma", "property": "electric field gradients and quadrupole couplings", "method": {"name": "r²SCAN", "program": "dft", "known_error": "In our tests on 74 crystals, 83 quadrupole couplings of various elements lay typically 10% from the measured ones, and within 25% four times in five, though small ones can be far off."}, "notes": ["The gradients are for atoms at rest. Vzz is the tensor's principal value of largest size. A coupling is the size of eQVzz/h, for the isotope's tabulated quadrupole moment Q (Stone, IAEA, INDC(NDS)-0833, 2021). A site's number counts its element's sites in the structure's order."], "caution": "Some of these results are doubtful; see the notes after them.", "values": {"sites": {"Sr": {"Vzz_1e21_V_per_m2": -1.59, "asymmetry": 0.85, "isotope": "87Sr", "quadrupole_coupling_size_MHz": 11.7, "highest_NQR_line_MHz": 1.84}, "Ga1": {"Vzz_1e21_V_per_m2": 3.74, "asymmetry": 0.14, "Vzz_axis": "at 89° to its shortest bond (to Ge)", "isotope": "69Ga", "quadrupole_coupling_size_MHz": 15.4, "highest_NQR_line_MHz": 7.75}, "Ga2": {"Vzz_1e21_V_per_m2": -1.58, "asymmetry": 0.41, "Vzz_axis": "at 42° to its shortest bond (to Ge)", "isotope": "69Ga", "quadrupole_coupling_size_MHz": 6.55, "highest_NQR_line_MHz": 3.36}, "Ge1": {"Vzz_1e21_V_per_m2": 1.99, "asymmetry": 0.7, "isotope": "73Ge", "quadrupole_coupling_size_MHz": 9.43, "highest_NQR_line_MHz": 1.51}, "Ge2": {"Vzz_1e21_V_per_m2": -0.65, "asymmetry": 0.09, "isotope": "73Ge", "quadrupole_coupling_size_MHz": 3.07, "highest_NQR_line_MHz": 0.511}}}, "structure": {"cell": {"a": 10.046, "b": 4.248, "c": 10.746}, "sites": [["Sr", "4c", 0.2494, 0.25, 0.1716], ["Ga", "4c", 0.0427, 0.25, 0.8715], ["Ga", "4c", 0.1121, 0.25, 0.4494], ["Ge", "4c", 0.3617, 0.25, 0.4582], ["Ge", "4c", 0.4734, 0.25, 0.8493]], "relaxed_in": "r²SCAN", "starting_structure": "a calculated one from the Alexandria database"}, "ground_state": {"method": "r²SCAN", "program": "dft", "energy_above_hull_meV_per_atom": 20, "magnetic_order": "none"}, "notes_on_the_results": {"notes": ["By Löwdin's projections, Ga1's p orbital along the axis of Vzz holds 0.67 electrons, and the two across it 0.69 each on average; Ga2's p orbital along the axis of Vzz holds 0.73 electrons, and the two across it 0.66 each on average. These counts move charge from anions to cations, so they compare only between sites with like neighbours, and to about 0.03 electron. In our tests an imbalance of under 0.2 electron followed the gradient poorly.", "At Sr, Ge1 and Ge2, a coarser mesh of k-points may change the gradient by up to a quarter, or by 0.04 × 10²¹ V/m² where it is small.", "Where the asymmetry is near 1, Vzz's sign and axis say little."]}, "run_times": {"this_property": ["r²SCAN single point with electric field gradients, 2 runs (20 atoms): 14 s (216 k-points) and 18 s (440 k-points) on 16 vCPUs (AMD EPYC).", "r²SCAN single point (20 atoms, 216 k-points): 23 s on 16 vCPUs (AMD EPYC).", "Together these used 15 vCPU-minutes."]}}